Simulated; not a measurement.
{"formula": "Rb(H2SO4)(HSO4)", "space_group": "P2_1/c", "property": "Bader charges", "method": {"name": "r²SCAN, with Bader's analysis of the density", "program": "our DFT code", "known_error": "In our tests on over 100 crystals, our DFT code's and VASP's mean charges of an element differed by 0.01 e in the median, and by about 0.3 e at most, in perchlorates, where our DFT code's match a calculation with all the electrons."}, "notes": ["Sites are numbered by element in the order of the structure's list, and are given only where an element's atoms differ by 0.05 e or more.", "A Bader charge is not an oxidation state: in a salt it's usually smaller, and in an alloy it also counts how the atoms share the space.", "Our own script averages the atoms' charges, and gives any maximum of the density on a bond between two like atoms of a non-metal or metalloid to those atoms.", "The remaining notes are on the crystal's structure and ground state.", "The gap in r²SCAN is typically 20 to 30% too narrow, by our tests."], "values": {"mean_charges_e": {"Rb": 0.93, "H": 0.67, "S": 4.04, "O": -1.38}, "charges_of_unlike_sites_e": {"O1": -1.4, "O2": -1.33, "O3": -1.41, "O4": -1.4, "O5": -1.33, "O6": -1.4, "O7": -1.41, "O8": -1.34}, "mean_basin_volumes_Å3": {"Rb": 27.3, "H": 1.3, "S": 3.7, "O": 17.4}}, "structure": {"cell": {"a": 7.361, "b": 12.419, "c": 7.914, "beta": 93.5}, "sites": [["Rb", "4e", 0.218, 0.0609, 0.1634], ["H", "4e", 0.1055, 0.7455, 0.6003], ["H", "4e", 0.33, 0.544, 0.113], ["H", "4e", 0.4747, 0.6549, 0.7574], ["S", "4e", 0.2466, 0.1124, 0.6792], ["S", "4e", 0.2526, 0.6984, 0.3222], ["O", "4e", 0.1056, 0.0734, 0.7804], ["O", "4e", 0.0861, 0.699, 0.1894], ["O", "4e", 0.178, 0.6526, 0.4728], ["O", "4e", 0.218, 0.2085, 0.5819], ["O", "4e", 0.2975, 0.0244, 0.5492], ["O", "4e", 0.3129, 0.69, 0.8477], ["O", "4e", 0.3942, 0.6316, 0.2538], ["O", "4e", 0.418, 0.122, 0.8023]], "relaxed_in": "r²SCAN", "starting_structure": "a calculated one from the Materials Project"}, "ground_state": {"method": "r²SCAN", "program": "our DFT code", "energy_above_hull_meV_per_atom": 0, "magnetic_order": "none"}, "run_times": {"this_property": ["Our DFT code, r²SCAN single point with Bader charges (56 atoms, 60 k-points): 44 s on 16 vCPUs (AMD EPYC)."]}}